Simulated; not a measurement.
{"formula": "As2Se2S", "space_group": "R3m", "property": "Seebeck coefficient against doping and temperature", "of": {"carriers": "holes"}, "method": {"name": "Boltzmann equation at a constant relaxation time, on r²SCAN's bands with spin–orbit coupling and without rVV10", "program": "The DFT code and BoltzTraP2 26.3.1", "known_error": "In our tests on 18 doped crystals with gaps under 1 eV in r²SCAN, it missed 76 measured coefficients by 24 μV/K in the median, and nine in ten by under 100. Our checks add no k-points between the lines that a note describes, so a value can occasionally be off by several times what they show, above all where many bands cross near an edge, as in a supercell."}, "notes": ["Each mass is that of one parabolic band with as many holes and the same conductivity or Seebeck coefficient. Those are of the holes alone, and count the undoped crystal's own among them.", "The values without an axis are for grains of all orientations side by side.", "While one sign of carrier conducts, the coefficient depends on how the relaxation time changes with energy, and not on its length. The second set of values has scattering in proportion to the density of states, which in doped crystals missed measurements by more, nearly always falling short, and sometimes had the wrong sign.", "The highest power factor is sought among the dopings of 10¹⁷ to 10²¹ per cm³ that give the coefficient the carriers' own sign, and leave the Fermi level within 0.5 eV of the gap.", "Doping only moves the Fermi level in the static crystal's bands, which is crude at 10²¹ per cm³. Phonon drag and polarons are left out, and whether the crystal can be so doped or so heated isn't calculated."], "caution": "Some of these results are doubtful; see the notes after them.", "structure": {"cell": {"a": 3.719, "c": 27.732}, "sites": [["As", "3a", 0, 0, 0], ["As", "3a", 0, 0, 0.2053], ["Se", "3a", 0, 0, 0.3865], ["Se", "3a", 0, 0, 0.602], ["S", "3a", 0, 0, 0.8248]], "relaxed_in": "r²SCAN+rVV10", "starting_structure": "a calculated one from the Open Quantum Materials Database"}, "values": {"net_doping_per_cm3": [1e+18, 1e+19, 1e+20, 1e+21], "seebeck_coefficient_microvolt_per_K": {"300 K": [586, 390, 209, 72], "600 K": [666, 493, 299, 123], "900 K": [8, 452, 346, 160]}, "seebeck_coefficient_with_scattering_by_density_of_states_microvolt_per_K": {"300 K": [495, 300, 127, 41], "600 K": [494, 417, 229, 87], "900 K": [-293, 206, 288, 124]}, "seebeck_coefficient_by_axis_microvolt_per_K": {"a": {"300 K": [593, 397, 217, 79], "600 K": [668, 504, 310, 133], "900 K": [-63, 440, 357, 171]}, "c": {"300 K": [575, 379, 196, 56], "600 K": [663, 471, 276, 97], "900 K": [312, 483, 319, 131]}}, "conductivity_over_relaxation_time_1e18_per_ohm_m_s": {"300 K": [0.056, 0.56, 5.3, 42], "600 K": [0.047, 0.45, 4.4, 38], "900 K": [0.23, 0.44, 3.9, 35]}, "conductivity_over_relaxation_time_by_axis_1e18_per_ohm_m_s": {"a": {"300 K": [0.052, 0.52, 5.0, 44], "600 K": [0.047, 0.46, 4.5, 41], "900 K": [0.27, 0.48, 4.1, 38]}, "c": {"300 K": [0.064, 0.63, 5.9, 38], "600 K": [0.046, 0.45, 4.3, 32], "900 K": [0.13, 0.37, 3.4, 27]}}, "undoped_seebeck_coefficient_microvolt_per_K": {"600 K": -147, "900 K": -108}, "undoped_seebeck_coefficient_with_scattering_by_density_of_states_microvolt_per_K": {"600 K": -515, "900 K": -332}, "undoped_seebeck_coefficient_by_axis_microvolt_per_K": {"a": {"600 K": -262, "900 K": -174}, "c": {"600 K": 404, "900 K": 217}}, "undoped_conductivity_over_relaxation_time_1e18_per_ohm_m_s": {"600 K": 0.012, "900 K": 0.23}, "undoped_conductivity_over_relaxation_time_by_axis_1e18_per_ohm_m_s": {"a": {"600 K": 0.014, "900 K": 0.29}, "c": {"600 K": 0.006, "900 K": 0.12}}, "undoped_carriers_of_each_sign_per_cm3": {"600 K": 9.6e+16, "900 K": 2.3e+18}, "fermi_level_below_the_valence_band_top_eV": {"300 K": [-0.1, -0.04, 0.02, 0.14], "600 K": [-0.28, -0.16, -0.04, 0.12], "900 K": [-0.4, -0.3, -0.12, 0.1]}, "conductivity_mass_in_electron_masses": {"300 K": [0.5, 0.51, 0.53, 0.68], "600 K": [0.62, 0.62, 0.64, 0.74], "900 K": [0.72, 0.72, 0.73, 0.82]}, "seebeck_mass_in_electron_masses": {"300 K": [2.1, 2.1, 2.2, 2.5], "600 K": [2.3, 2.3, 2.3, 2.3], "900 K": [null, 2.3, 2.3, 2.2]}, "highest_power_factor_over_relaxation_time_1e10_W_per_m_K2_s": {"300 K": 28, "600 K": 61, "900 K": 89}, "doping_at_that_power_factor_per_cm3": {"300 K": 3e+20, "600 K": 6e+20, "900 K": 9e+20}, "seebeck_coefficient_at_that_power_factor_microvolt_per_K": {"300 K": 132, "600 K": 161, "900 K": 169}, "gap_of_these_bands_eV": 0.71}, "ground_state": {"method": "r²SCAN+rVV10", "program": "dft", "energy_above_hull_meV_per_atom": 79, "magnetic_order": "none"}, "notes_on_the_results": {"notes": ["The undoped crystal's own electrons and holes change the coefficient by 10 μV/K or more up to 10¹⁸ per cm³ at 600 K and up to 10¹⁹ at 900 K, and the second set's often at heavier doping and lower temperature too. Those values hang on the gap, and on giving electrons and holes the same relaxation time. r²SCAN usually makes a gap too narrow. HSE06 gives these bands a gap of 0.97 eV.", "The bands have a gap of 0.71 eV, against a gap of 0.81 eV without spin–orbit coupling.", "Within 0.3 eV of their top, the valence bands have maxima at a point near k = (0.18, 0, 1.41) (6 valleys, in one spin–orbit branch) and at a point near k = (0.17, 0, 1.45) (6 valleys, in one spin–orbit branch, 0.04 eV lower). Here k is in the reciprocal axes of the conventional cell. Valleys with a barrier of under 15 meV between them count as one. Where the coupling parts the spins, a valley that is named for a point may lie beside it. Where two bands cross, the interpolation can make the crossing look like a valley.", "The sums count the calculated bands' states within 1.2 eV of the band edges, with BoltzTraP2's limit on the Fermi function's argument (fd._FD_XMAX) set to 60. For the second set, our script finds the mean squared velocity at each energy in bins of 0.005 meV, on up to eight randomly shifted k-meshes.", "BoltzTraP2 interpolated the bands from 1,111 k-points that symmetry leaves distinct, and misses further points near the edges by about 1 meV. The crystal's lattice planes lie up to 9.2 Å apart, so each k-point near a band edge was put on a line of 12 across the zone, at right angles to those planes. As a check, the sums were repeated with lines of half as many, and with a Fourier series that is smoother from one line to the next, each time with other random shifts. That changes the given tables of Seebeck coefficients and conductivities by 1% or less, with a coefficient's size taken as at least 86 μV/K and at most 500. A Seebeck mass is also null where the coefficient is under 10 μV/K in size.", "The undoped values hang on the gap, and the coefficient above all on the assumption that electrons and holes have the same relaxation time. At 600 K they hold only for a perfect crystal, since a real one's defects can outnumber so few carriers. At 300 K so few carriers cross the gap that they aren't given.", "The remaining notes are on the crystal's structure and ground state.", "Another structure of this formula, one from our own calculations in space group P1, lies 77 meV per atom below the crystal.", "At its size, the gap in r²SCAN+rVV10 is typically 20 to 40% too narrow, by our tests, and can be under half the real one."]}, "run_times": {"this_property": ["r²SCAN single point, 2 runs (5 atoms): 5 s (100 k-points) and 8 s (432 k-points) on 4 vCPUs (AMD EPYC).", "r²SCAN single point with band energies, 5 runs (5 atoms, 338 k-points): from 8 s (bands at 12 k-points) to 14 s (bands at 127 k-points) on 4 vCPUs (AMD EPYC), summing to 54 s.", "r²SCAN+SOC single point with band energies, 3 runs (5 atoms, 200 k-points): from 16 s (bands at 49 k-points) to 29 s (bands at 262 k-points) on 16 vCPUs (Intel Xeon), summing to 72 s.", "r²SCAN+SOC single point with band energies (5 atoms, 200 k-points, bands at 13 k-points): 23 s on 4 vCPUs (Intel Xeon).", "r²SCAN+SOC single point with band energies, 3 runs (5 atoms, 200 k-points): from 71 s to 82 s (both of those: bands at 218 k-points) on 4 vCPUs (Intel Xeon), summing to 3.8 min.", "BoltzTraP2, band interpolation and Boltzmann transport, 3 runs (5 atoms, 12 bands): from 36 s to 81 s (both of those: 1,111 irreducible k-points) on 4 vCPUs (AMD EPYC), summing to 3.2 min.", "BoltzTraP2, band interpolation and search for valleys (5 atoms, 12 bands, 464 irreducible k-points): 27 s on 4 vCPUs (Intel Xeon).", "Together these used 55 vCPU-minutes."]}}